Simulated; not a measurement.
{"formula": "CaMg4Sn3", "space_group": "P4/mmm", "property": "plasma frequency and Fermi velocity", "method": {"name": "r²SCAN", "program": "The DFT code and BoltzTraP2 26.3.1", "known_error": "In our tests on 28 metals, its plasma frequencies missed the measured ones by 13% in the median and were mostly too high, most of all in the magnets Fe and FeSn, at 1.7 and 2.6 times the measured."}, "notes": ["BoltzTraP2 interpolated the bands from 252 irreducible k-points. The sums over the Fermi surface are at 300 K, without spin–orbit coupling. The plasma frequency is Drude's, unscreened. All electrons are taken to have one mean free path λ, which isn't calculated. Correlations that make electrons heavier are left out."], "structure": {"cell": {"a": 4.726, "c": 9.508}, "sites": [["Ca", "1a", 0, 0, 0], ["Mg", "4i", 0, 0.5, 0.3193], ["Sn", "1b", 0, 0, 0.5], ["Sn", "2h", 0.5, 0.5, 0.1481]], "relaxed_in": "r²SCAN", "starting_structure": "a calculated one from the Open Quantum Materials Database"}, "values": {"plasma_frequency_eV": 1.86, "rms_fermi_velocity_1e5_m_per_s": 4.62, "resistivity_times_mean_free_path_1e-16_ohm_m2": 70.0, "lowest_plasma_frequency_eV": 1.53, "highest_plasma_frequency_eV": 2.0, "resistivity_times_mean_free_path_along_best_axis_1e-16_ohm_m2": 62.6, "resistivity_times_mean_free_path_along_worst_axis_1e-16_ohm_m2": 91.5}, "ground_state": {"method": "r²SCAN", "program": "dft", "energy_above_hull_meV_per_atom": 47, "magnetic_order": "none"}, "notes_on_the_results": {"notes": ["The plasma frequency is 2.00 eV in the ab plane and 1.53 along c, with a root mean square of 1.86. On their own k-mesh, these sums have 0.16 states per eV and atom at the Fermi level.", "The resistivity times λ is 62.6 × 10⁻¹⁶ Ω m² in the ab plane and 91.5 along c, with a harmonic mean of 70.0."]}, "run_times": {"this_property": ["r²SCAN single point with band energies, 2 runs (8 atoms, 196 k-points): 16 s (bands at 50 k-points) and 16 s (bands at 105 k-points) on 4 vCPUs (AMD EPYC).", "r²SCAN single point with band energies, 3 runs (8 atoms, 196 k-points): from 10 s (bands at 320 k-points) to 28 s (bands at 252 k-points) on 16 vCPUs, summing to 48 s.", "BoltzTraP2, band interpolation and Boltzmann transport, 3 runs (8 atoms, 4 bands): from 5 s (50 irreducible k-points) to 6 s (252 irreducible k-points) on 4 vCPUs (AMD EPYC), summing to 16 s.", "Together these used 16 vCPU-minutes."]}}